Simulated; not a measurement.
{"formula": "PtS", "space_group": "P4_2/mmc", "property": "spin–orbit splittings at the band edges", "method": {"name": "r²SCAN with spin–orbit coupling", "program": "dft", "known_error": "In our tests on 11 semiconductors with no atom heavier than tellurium, r²SCAN's split-off energies were typically 5% under the measured ones (in Carrier and Wei, arXiv:cond-mat/0403409), while its gaps are usually too narrow, and its spin splittings have had only one test against measurement (Sakano et al., arXiv:1205.3005)."}, "notes": ["The bands, and so the gap, were made self-consistent with spin–orbit coupling, with no atom moved.", "The crystal has an inversion, which with time reversal keeps every level twofold, so no band's spins are split."], "caution": "The crystal's structure or ground state is in some doubt; see the notes after the results.", "values": {"r²SCAN_gap_without_the_coupling_eV": 0.79, "r²SCAN_gap_with_the_coupling_eV": 0.7, "valence_top_at": "M", "conduction_bottom_at": "M", "valence_spin_splitting_meV": 0, "valence_spin_splitting_coefficient_α_eV_Å": 0, "conduction_spin_splitting_meV": 0, "conduction_spin_splitting_coefficient_α_eV_Å": 0}, "measured": ["Measured: band gap 1.4 eV (powder, diffuse reflectance).", "Measured: optical gap 1.4 eV (at an unstated temperature, by diffuse reflectance).", "Measured: optical gap 0.8 eV (300 K, direct)."], "structure": {"cell": {"a": 3.495, "c": 6.112}, "sites": [["Pt", "2c", 0, 0.5, 0], ["S", "2e", 0, 0, 0.25]], "relaxed_in": "r²SCAN", "starting_structure": "a measured one from the Crystallography Open Database"}, "ground_state": {"method": "r²SCAN", "program": "dft", "energy_above_hull_meV_per_atom": 0, "magnetic_order": "none"}, "notes_on_the_results": {"notes": ["Without the coupling, neither edge is a threefold level that lies clear of the other bands, so no split-off energy is given.", "The remaining notes are on the crystal's structure and ground state.", "Learned potentials relaxed some other structures of this formula and put them higher, and DFT didn't calculate them, so one may still be lower.", "At its size, the gap in r²SCAN is typically 20 to 40% too narrow, by our tests, and can be under half the real one."]}, "run_times": {"this_property": ["r²SCAN+SOC single point with band energies (4 atoms, 192 k-points, with a search for the band edges): 28 s on 4 vCPUs (AMD EPYC)."]}}